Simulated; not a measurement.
{"formula": "La3VO5(OH)3", "space_group": "P2_1/m", "property": "magnetic ordering temperature, exchange couplings and magnons", "method": {"name": "r²SCAN+U (U = 1 eV on V) fit to collinear orders' energies, with a classical Monte Carlo", "program": "The DFT code and UppASD 6.0.2", "known_error": "On oxides and fluorides with a U it was mostly too low, and came within a quarter of the measured ordering temperature for 7 of 9 in our first test but only 1 of 11 in a second, where it gave 0.1 to 2 times the measured one, and it was far too high for a ferromagnetic iodide."}, "notes": ["These values belong to the calculated collinear order, which may well not be the real one, and another order would have others.", "The couplings are from the energies of collinear orders, with the relaxed crystal held. 17 runs were made, in cells of up to 60 atoms. The k-meshes have 16 to 36 points.", "The model leaves out anisotropy, which can hold a collinear order against a small gain.", "The Curie–Weiss temperature is much rougher than an ordering temperature, and can have the wrong sign where couplings compete.", "A coupling's neighbours are the number of such pairs that an atom of its first site has, on average.", "With the same couplings, quantum spins S would have mean-field and Curie–Weiss temperatures (S + 1)/S times as large as these classical ones.", "With a U the couplings and magnons may still be too strong. Classical spins order too low, which can hide that in the temperature.", "The remaining notes are on the crystal's structure and ground state.", "r²SCAN+U can choose the wrong magnetic order, or give one to a crystal that really has none.", "A U can give moments to a compound with one d electron that really has none, as it does the metal SrVO₃, and VO₂, whose ions really pair."], "caution": "The crystal's structure or ground state is in some doubt; see the notes after the results.", "values": {"curie_temperature_K": null, "mean_field_temperature_K": 1.9, "curie_weiss_temperature_K": 1.9, "model_keeps_the_order": false, "magnon_bandwidth_meV": null, "mean_spins_with_what_they_induce_μB": {"V": 1.0}, "chief_couplings": [{"pair": "V–V", "distance_Å": 5.69, "neighbours": 2, "J_meV": 0.05}, {"pair": "V–V", "distance_Å": 5.81, "neighbours": 2, "J_meV": -0.02}, {"pair": "V–V", "distance_Å": 6.36, "neighbours": 2, "J_meV": 0.02}, {"pair": "V–V", "distance_Å": 6.41, "neighbours": 2, "J_meV": 0.02}, {"pair": "V–V", "distance_Å": 7.42, "neighbours": 2, "J_meV": 0.18}, {"pair": "V–V", "distance_Å": 7.95, "neighbours": 2, "J_meV": 0.0}, {"pair": "V–V", "distance_Å": 8.65, "neighbours": 2, "J_meV": 0.0}]}, "structure": {"cell": {"a": 5.689, "b": 10.685, "c": 6.405, "beta": 104.53}, "sites": [["La", "2e", 0.2235, 0.25, 0.1993], ["La", "4f", 0.3114, 0.0435, 0.6984], ["V", "2e", 0.8092, 0.25, 0.5284], ["O", "2e", 0.4624, 0.25, 0.9118], ["O", "2e", 0.9457, 0.25, 0.7975], ["O", "4f", 0.0112, 0.628, 0.5962], ["O", "4f", 0.2651, 0.021, 0.0692], ["O", "4f", 0.4565, 0.6325, 0.5397], ["H", "2e", 0.6329, 0.25, 0.9133], ["H", "4f", 0.155, 0.5412, 0.0989]], "relaxed_in": "r²SCAN+U (U = 1 eV on V)", "starting_structure": "a calculated one from the Materials Project"}, "ground_state": {"method": "r²SCAN+U", "program": "dft", "energy_above_hull_meV_per_atom": 0, "magnetic_order": "ferromagnetic", "kind_of_order_is_decided_in_this_method": false}, "notes_on_the_results": {"notes": ["They are fitted to E = −Σ J e·e over pairs of unit vectors, so a positive J favours parallel spins. There are 7 couplings, out to 8.6 Å, which take in those of longer bonds. The fit misses the energies by 0.00 meV per spin, where those energies span 0.49 meV per spin.", "All of one atom's couplings add up to: V +0.49 meV.", "Cooled in UppASD, the model ends in a spiral or canted state, under 0.01 meV per spin below this order. That gain is 0.7% of the cooled state's energy. In that state the V–V pairs at 5.81 Å that are parallel in this order have a mean cosine of −0.06, and the V–V pairs at 6.36 Å that are parallel in this order have a mean cosine of +0.17.", "In a classical Monte Carlo (UppASD) the cooled state orders at 0.84 K, against 1.9 K in mean field. Since that state isn't the collinear order that was calculated, only the mean-field figure, which is nearly the same for both, is given as a value. In one direction the order has next to no stiffness, so the Monte Carlo's figure depends much on the shape of the sample that was simulated, and isn't given as a value.", "The remaining notes are on the crystal's structure and ground state.", "The magnetic order is undecided, since the lowest states are too close to rank with confidence.", "The gap depends on the order: in r²SCAN+U and on the same k-points, another state, with opposed spins and no net moment, has a gap that is 0.05 eV wider."]}, "run_times": {"this_property": ["r²SCAN+U single point, 17 runs (spin-polarised): from 14 s (30 atoms, 36 k-points) to 32 s (60 atoms, 16 k-points) on 16 vCPUs (AMD EPYC), summing to 6.4 min.", "UppASD, classical Heisenberg Monte Carlo temperature scan with the model's ground state (2 spins and 14 couplings per cell, supercells of some thousands of spins): 67 s on 16 vCPUs (AMD EPYC).", "Together these used 2.0 vCPU-hours."]}}